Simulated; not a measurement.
{"formula": "Zr2VSe4", "space_group": "C2/m", "property": "relaxed structure and formation energy", "method": {"name": "r²SCAN", "program": "dft", "known_error": "On magnetic metals in our tests, it missed measured formation enthalpies by 0.08 eV per atom and volumes by 2% on average. Its competing phases and elements may have used any of our builds. Put on one zero, their energies agreed within 0.13 meV per atom in nine of ten, but about one magnetic run in fifty ended in another state."}, "notes": ["A learned potential took the relaxation's first steps, and DFT finished it. No distortion of lower symmetry was looked for, except any that an order of spins or orbitals brings, so the crystal may be unstable against one.", "The hull is built from a list of measured and predicted phases of these elements, in the same method. Most of those were relaxed by a learned potential and then loosely by DFT, which in a few left the potential's cell as it was.", "In our tests the cohesive energies of 22 transition metals missed by 0.4 eV per atom on average, and a compound carries its elements' errors in proportion.", "The states at the Fermi level are averaged over about 0.1 eV.", "A label such as Se1 counts that element's sites, in the structure's order.", "The formation energy is relative to ω-Zr (lower in r²SCAN than its usual form), bcc V and trigonal Se.", "Our list of phases has no other structure of this formula, so none was compared.", "Without a U, r²SCAN can turn an insulating sulfide or selenide with moments into a metal, as r²SCAN did GaV₄S₈ in our tests, though most such metals had no gap in HSE06 either.", "r²SCAN can give a metal moments that are too large, or that the real one lacks, and can choose the wrong order."], "caution": "Some of these results are doubtful; see the notes after them.", "values": {"formation_energy_eV_per_atom": -1.425, "energy_above_hull_meV_per_atom": 13, "cohesive_energy_eV_per_atom": 5.16, "band_gap_eV": 0.0, "states_at_fermi_level_per_eV_per_atom": 0.38, "unenhanced_sommerfeld_coefficient_mJ_per_K2_per_mol_of_atoms": 0.89, "density_g_per_cm3": 6.0, "volume_Å3_per_atom": 21.72, "magnetic_order": "antiferromagnetic", "kind_of_order_is_decided_in_this_method": true, "net_moment_μB_per_formula_unit": 0.0, "dimensions_of_bonding": 3, "is_polar": false, "nearest_neighbours_Å": {"V–Se": 2.59, "Zr–Se": 2.68}, "neighbours": {"Zr": "6 Se at 2.68 to 2.78 Å, 1 V at 3.22 Å and 2 Zr at 3.54 Å [ZrSe₆ octahedron, angles 84 to 98°]", "V": "6 Se (2 at 2.59 and 4 at 2.63 Å) and 2 Zr at 3.22 Å [VSe₆ octahedron]", "Se1": "1 V at 2.59 Å and 3 Zr (2 at 2.68 and 1 at 2.69 Å)", "Se2": "2 V at 2.63 Å and 3 Zr (2 at 2.76 and 1 at 2.78 Å)"}, "shortest_distances_of_other_pairs_Å": {"V–V": 3.69}, "lowest_mixture_of_other_formulas": [{"formula": "Zr2Se3", "space_group": "Cc", "share_of_atoms": 0.714, "formation_energy_eV_per_atom": -1.59, "structure_is_by_analogy": true}, {"formula": "VSe", "space_group": "P6_3/mmc", "share_of_atoms": 0.286, "formation_energy_eV_per_atom": -1.059, "structure_is_from": "the Materials Project"}], "energy_above_that_mixture_meV_per_atom": 13}, "structure": {"cell": {"a": 14.197, "b": 3.689, "c": 6.52, "beta": 117.05}, "sites": [["Zr", "4i", 0.2541, 0, 0.2728], ["V", "2a", 0, 0, 0], ["Se", "4i", 0.1134, 0, 0.4432], ["Se", "4i", 0.3779, 0, 0.043]], "relaxed_in": "r²SCAN", "before_relaxation": {"source": "a calculated one from the Alexandria database", "space_group": "C2/m", "cell": {"a": 14.17, "b": 3.69, "c": 6.479, "beta": 117.14}, "sites": [["Zr", "4i", 0.2525, 0, 0.2689], ["V", "2a", 0, 0, 0], ["Se", "4i", 0.1116, 0, 0.4427], ["Se", "4i", 0.3821, 0, 0.0486]]}}, "notes_on_the_results": {"notes": ["Through its 6 Se, Zr shares a face with 1 V, edges with 6 Zr, and corners with 6 V. Through its 6 Se, V shares faces with 2 Zr, edges with 2 V, and corners with 12 Zr.", "The relaxed crystal is itself among the listed phases, one built by analogy with a form of Ti₂VSe₄.", "In its magnetic order, a distortion shifts atoms by up to 0.01 Å, which is averaged out in the structure that is given."]}, "run_times": {"relaxation_and_ground_state": ["The learned potential PET-OMat, first guess at the structure, which DFT may not use (7 atoms): 8 s on 4 vCPUs (AMD EPYC).", "r²SCAN single point, 7 runs (7 atoms): from 11 s (60 k-points, spin-polarised) to 22 s (270 k-points, spin-polarised, light settings) on 4 vCPUs (AMD EPYC), summing to 2.1 min.", "r²SCAN single point, 17 runs (spin-polarised): from 6 s (7 atoms, 288 k-points, light settings) to 92 s (28 atoms, 192 k-points) on 16 vCPUs (AMD EPYC), summing to 6.7 min.", "r²SCAN relaxation, 3 runs (spin-polarised): from 17 s (7 atoms, 240 k-points, 7 steps) to 74 s (28 atoms, 75 k-points, 6 steps) on 16 vCPUs (AMD EPYC), summing to 2.0 min.", "r²SCAN single point with band energies (28 atoms, 192 k-points, bands at 238 k-points, spin-polarised): 4.6 min on 16 vCPUs (AMD EPYC).", "Together these used 3.7 vCPU-hours."]}}